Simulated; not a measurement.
{"formula": "Zr2VPt9", "space_group": "P4/mmm", "property": "relaxed structure and formation energy", "method": {"name": "r²SCAN", "program": "our DFT code", "known_error": "On magnetic metals in our tests, it missed measured formation enthalpies by 0.08 eV per atom and volumes by 2% on average. Its competing phases and elements may have used any of our builds. Put on one zero, their energies agreed within 0.13 meV per atom in nine of ten, but about one magnetic run in fifty ended in another state."}, "notes": ["A learned potential took the relaxation's first steps, and DFT finished it. No distortion of lower symmetry was looked for, except any that an order of spins or orbitals brings, so the crystal may be unstable against one.", "The values with spin–orbit coupling rest on a further run, with no atom moved and the spins started along c. All the others leave it out. In our tests on six compounds, our DFT code and VASP differed by 0.01 eV per atom on average in the coupling's effect on the formation energy.", "The hull is built from a list of measured and predicted phases of these elements, in the same method. Most of those were relaxed by a learned potential and then loosely by DFT, which in a few left the potential's cell as it was.", "In our tests the cohesive energies of 22 transition metals missed by 0.4 eV per atom on average, and a compound carries its elements' errors in proportion.", "The states at the Fermi level are averaged over about 0.1 eV.", "A label such as Pt1 counts that element's sites, in the structure's order.", "The formation energy is relative to ω-Zr (lower in r²SCAN than its usual form), bcc V and fcc Pt.", "Our list of phases has no other structure of this formula, so none was compared.", "r²SCAN can give a metal moments that are too large, or that the real one lacks, and can choose the wrong order."], "caution": "Some of these results are doubtful; see the notes after them.", "structure": {"cell": {"a": 3.988, "c": 11.943}, "sites": [["Zr", "2g", 0, 0, 0.3291], ["V", "1a", 0, 0, 0], ["Pt", "1c", 0.5, 0.5, 0], ["Pt", "2e", 0, 0.5, 0.5], ["Pt", "2h", 0.5, 0.5, 0.3311], ["Pt", "4i", 0, 0.5, 0.1615]], "relaxed_in": "r²SCAN", "before_relaxation": {"source": "a calculated one from the Alexandria database", "space_group": "P4/mmm", "cell": {"a": 4.011, "c": 12.041}, "sites": [["Zr", "2g", 0, 0, 0.3293], ["V", "1a", 0, 0, 0], ["Pt", "1c", 0.5, 0.5, 0], ["Pt", "2e", 0, 0.5, 0.5], ["Pt", "2h", 0.5, 0.5, 0.3303], ["Pt", "4i", 0, 0.5, 0.1603]]}}, "values": {"formation_energy_eV_per_atom": -0.903, "energy_above_hull_meV_per_atom": 17, "cohesive_energy_eV_per_atom": 6.5, "band_gap_eV": 0.0, "states_at_fermi_level_per_eV_per_atom": 0.37, "unenhanced_sommerfeld_coefficient_mJ_per_K2_per_mol_of_atoms": 0.88, "density_g_per_cm3": 17.39, "volume_Å3_per_atom": 15.83, "magnetic_order": "ferromagnetic", "kind_of_order_is_decided_in_this_method": false, "net_moment_μB_per_formula_unit": 1.66, "formation_energy_with_spin_orbit_eV_per_atom": -0.877, "band_gap_with_spin_orbit_eV": 0.0, "states_at_fermi_level_with_spin_orbit_per_eV_per_atom": 0.37, "dimensions_of_bonding": 3, "is_polar": false, "nearest_neighbours_Å": {"Pt–Pt": 2.77, "V–Pt": 2.77, "Zr–Pt": 2.82}, "neighbours": {"Zr": "12 Pt (4 at 2.82, 4 at 2.83 and 4 at 2.85 Å) [cuboctahedron]", "V": "12 Pt (8 at 2.77 and 4 at 2.82 Å) [cuboctahedron]", "Pt1": "8 Pt at 2.77 Å and 4 V at 2.82 Å [cuboctahedron]", "Pt2": "8 Pt (4 at 2.82 and 4 at 2.84 Å) and 4 Zr at 2.85 Å [cuboctahedron]", "Pt3": "4 Zr at 2.82 Å and 8 Pt at 2.84 Å [cuboctahedron]", "Pt4": "2 V at 2.77 Å, 8 Pt (2 at 2.77, 4 at 2.82 and 2 at 2.84 Å) and 2 Zr at 2.83 Å [cuboctahedron]"}, "shortest_distances_of_other_pairs_Å": {"Zr–V": 3.93, "Zr–Zr": 3.99, "V–V": 3.99}, "lowest_mixture_of_other_formulas": [{"formula": "ZrPt3", "space_group": "P6_3/mmc", "share_of_atoms": 0.667, "formation_energy_eV_per_atom": -1.119, "structure_is_from": "the Materials Project"}, {"formula": "VPt3", "space_group": "Pm-3m", "share_of_atoms": 0.333, "formation_energy_eV_per_atom": -0.524, "structure_is_from": "the Materials Project"}], "energy_above_that_mixture_meV_per_atom": 17}, "notes_on_the_results": {"notes": ["The magnetic order is undecided, since the lowest states are too close to rank with confidence."]}, "run_times": {"relaxation_and_ground_state": ["The learned potential PET-OMat, first guess at the structure, which DFT may not use (12 atoms): 9 s on 4 vCPUs (Intel Xeon).", "Our DFT code, r²SCAN single point, 6 runs (12 atoms): from 13 s (243 k-points, light settings) to 29 s (196 k-points, spin-polarised, light settings) on 4 vCPUs (Intel Xeon), summing to 2.4 min.", "Our DFT code, r²SCAN single point, 9 runs (spin-polarised): from 7 s (24 atoms, 100 k-points, light settings) to 97 s (48 atoms, 64 k-points, light settings) on 16 vCPUs, summing to 6.0 min.", "Our DFT code, r²SCAN relaxation (12 atoms, 196 k-points, spin-polarised, 4 steps): 12 s on 16 vCPUs (AMD EPYC).", "Our DFT code, r²SCAN single point with band energies (12 atoms, 648 k-points, bands at 126 k-points, spin-polarised): 42 s on 16 vCPUs (Intel Xeon).", "Our DFT code, r²SCAN single point with density of states (12 atoms, 150 k-points, 1,200-point k-mesh for the density of states, spin-polarised): 17 s on 16 vCPUs (Intel Xeon).", "Our DFT code, r²SCAN+SOC single point with density of states (12 atoms, 150 k-points, 1,200-point k-mesh for the density of states): 93 s on 16 vCPUs (Intel Xeon).", "Together these used 2.5 vCPU-hours."]}}